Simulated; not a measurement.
{"formula": "AlS", "space_group": "Pnnm", "property": "band gap", "method": {"name": "HSE06, without phonons or spin–orbit coupling, but for the values that name the coupling", "program": "dft", "known_error": "In our tests on 150 semiconductors to which it gave 1 to 4 eV, HSE06 missed the measured gap by 0.3 eV on average, and was up to about 1 eV too narrow in ionic ones."}, "notes": ["HSE06's band edges were sought on its k-mesh, at points where the ground state's bands lie at or near their edges, and where its own levels pointed to a narrower gap. So a place that symmetry doesn't fix is usually taken from those bands, and is only rough.", "Coordinates of k are in the reciprocal axes of the conventional cell."], "caution": "The crystal's structure or ground state is in some doubt; see the notes after the results.", "values": {"band_gap_eV": 2.58, "gap_type": "indirect", "valence_top_at": "Γ", "conduction_bottom_at": "near k = (0.11, 0.33, 0.5)", "least_direct_gap_eV": 2.68, "least_direct_gap_at": "Γ", "band_gap_with_spin_orbit_eV": 2.58}, "structure": {"cell": {"a": 5.538, "b": 9.232, "c": 3.627}, "sites": [["Al", "4g", 0.0867, 0.1302, 0], ["S", "4g", 0.1685, 0.6708, 0]], "relaxed_in": "r²SCAN", "starting_structure": "a calculated one from the Alexandria database"}, "ground_state": {"method": "r²SCAN", "program": "dft", "energy_above_hull_meV_per_atom": 63, "band_gap_eV": 2.12, "magnetic_order": "none"}, "notes_on_the_results": {"notes": ["Spin–orbit coupling doesn't change the gap in r²SCAN on this structure, and so is taken not to change HSE06's.", "The remaining notes are on the crystal's structure and ground state.", "Another structure of this formula, one built by analogy with a form of GaS, in space group P6_3/mmc, lies 45 meV per atom below the crystal."]}, "run_times": {"this_property": ["HSE06 single point with band energies (8 atoms, 72 k-points, bands at 4 k-points): 9 s on 16 vCPUs (Intel Xeon).", "r²SCAN+SOC single point with band energies (8 atoms, 48 k-points, with a search for the band edges over many further k-points): 5 s on 16 vCPUs (Intel Xeon).", "Together these used 3.7 vCPU-minutes.", "Of these, the runs added for a study of the band edges with spin–orbit coupling (methods run: r²SCAN+SOC) used 80 vCPU-seconds.", "A calculation may also rest on runs that weren't added for it."]}}